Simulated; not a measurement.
{"formula": "SrTeS3", "space_group": "Pna2_1", "property": "orbital make-up of the electronic states", "method": {"name": "r²SCAN+rVV10, with Löwdin's projections of the states", "program": "our DFT code", "known_error": "In our tests on 61 crystals, our DFT code and VASP agreed within 0.05 eV on a centre and 1 point on a share nine times in ten, but another choice of orbitals often changes a share by 10 to 60% of itself, and typically moves a centre by 0.1 eV, or by 0.3 for an early metal's d and 0.7 for a metal's p."}, "notes": ["Our DFT code projects the states on free atoms' orbitals, made orthogonal by Löwdin's method, and our own script averages over energy, so counts and shares are approximate.", "A shell's centre is the mean energy of the middle 80% of its filled states, over all its element's atoms, and its marks are the means around their 10% and 90% points. Its count includes its share of the bonds, so a formally empty shell has one too.", "Energies are from the valence-band top, and states are counted down to −17 eV. A shell may have gaps between its marks, so its centre is a mean and needn't be a level. Weight in a distant band can pull a mark far out, and the centre too.", "The shares of the highest filled and the lowest empty state are means over any states that are degenerate with them. Those within 0.3 eV can differ, since a flatter band nearby can outweigh that state.", "The rest of the states lies in shells that aren't named, such as most elements' outer s, or in no orbital, as between the atoms. Most metals' empty p shells aren't projected on, so their neighbours' counts and shares take in part of that weight.", "The empty d shell of Sr is projected on for the shares, and not for the counts.", "The d shell of Sr is wide enough to take in part of the neighbours' states, so its weight in the filled states can be too high.", "These states are calculated without spin–orbit coupling, which would split Te 5p.", "The remaining notes are on the crystal's structure and ground state.", "The gap in r²SCAN+rVV10 is typically 20 to 30% too narrow, by our tests."], "caution": "The crystal's structure or ground state is in some doubt; see the notes after the results.", "structure": {"cell": {"a": 7.684, "b": 6.912, "c": 10.045}, "sites": [["Sr", "4a", 0.1056, 0.0414, 0], ["Te", "4a", 0.04, 0.5381, 0.214], ["S", "4a", 0.0368, 0.3576, 0.4965], ["S", "4a", 0.1714, 0.8205, 0.3036], ["S", "4a", 0.2058, 0.8431, 0.6833]], "relaxed_in": "r²SCAN+rVV10", "starting_structure": "a calculated one from the Alexandria database"}, "values": {"filled_shells": {"Te 5s": {"electrons_per_atom": 1.8, "centre_eV": -11.79, "lower_mark_eV": -14.9, "upper_mark_eV": -3.8}, "Te 5p": {"electrons_per_atom": 3.1, "centre_eV": null, "lower_mark_eV": null, "upper_mark_eV": -2.4}, "S 3p": {"electrons_per_atom": 4.9, "centre_eV": -2.18, "lower_mark_eV": -5.2, "upper_mark_eV": -0.8}}, "shares_within_0.3_eV_of_the_valence_band_top_percent": {"S 3p": 61, "Te 5p": 19, "Te 5s": 11, "Sr 4d": 5, "the rest": 3}, "shares_within_0.3_eV_of_the_conduction_band_bottom_percent": {"Te 5p": 39, "S 3p": 34, "Sr 4d": 8, "Te 5s": 4, "the rest": 14}, "shares_of_the_highest_filled_state_percent": {"S 3p": 54, "Te 5p": 25, "Te 5s": 12, "Sr 4d": 5, "the rest": 3}, "shares_of_the_lowest_empty_state_percent": {"Te 5p": 46, "S 3p": 34, "Sr 4d": 4, "the rest": 15}}, "ground_state": {"method": "r²SCAN+rVV10", "program": "our DFT code", "energy_above_hull_meV_per_atom": 25, "magnetic_order": "none"}, "notes_on_the_results": {"notes": ["Part of Te 5p lies far down, among the s bands, which pull its lower mark down to −12.4 eV, and can pull its centre too, which comes out at −5.44 eV, so neither is given as a value.", "The remaining notes are on the crystal's structure and ground state.", "The crystal lies 25 meV per atom above another structure of this formula, one built by analogy with a form of SrSnS₃, in space group P2_12_12_1."]}, "run_times": {"this_property": ["Our DFT code, r²SCAN+rVV10 single point with density of states, 2 runs (20 atoms, 48 k-points, 384-point k-mesh for the density of states): 79 to 81 s each on 16 vCPUs (AMD EPYC).", "Of these, the runs added for the analysis of the shells (methods run: r²SCAN+rVV10) used 21 vCPU-minutes.", "Of these, the runs added for the analysis of the band edges (methods run: r²SCAN+rVV10) used 22 vCPU-minutes.", "A calculation may also rest on runs that weren't added for it."]}}